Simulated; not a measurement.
{"formula": "PbPo", "space_group": "Fm-3m", "property": "band gap", "method": {"name": "HSE06, without phonons or spin–orbit coupling, but for the values that name the coupling", "program": "dft", "known_error": "In our tests on 56 compounds of Tl, Pb or Bi, HSE06 without spin–orbit coupling missed the measured gap by 0.5 eV on average, and was usually too wide."}, "notes": ["The change that spin–orbit coupling makes to the gap is from HSE06 made self-consistent with it.", "In our tests on 16 gaps under 4 eV, HSE06 with the coupling was 0.2 eV narrower than measured on average, and it can be 1 eV narrower in an ionic crystal.", "The remaining notes are on the crystal's structure and ground state.", "Rough estimates, from structures that learned potentials relaxed, put some other structures of this formula higher, and DFT didn't calculate them.", "Nearly all the compounds of Po from which the hull is built are copies of like elements' compounds, so a missing competing phase is likelier than usual."], "caution": "Some of these results are doubtful; see the notes after them.", "structure": {"cell": {"a": 6.618}, "sites": [["Pb", "4a", 0, 0, 0], ["Po", "4b", 0.5, 0.5, 0.5]], "relaxed_in": "r²SCAN+rVV10", "starting_structure": "a measured one from the Crystallography Open Database"}, "values": {"band_gap_eV": 0.65, "gap_type": "direct", "valence_top_at": "L", "conduction_bottom_at": "L", "least_direct_gap_eV": 0.65, "band_gap_with_spin_orbit_eV": 0.0}, "ground_state": {"method": "r²SCAN+rVV10", "program": "dft", "energy_above_hull_meV_per_atom": 0, "band_gap_eV": 0.57, "band_gap_with_spin_orbit_eV": 0.0, "magnetic_order": "none"}, "notes_on_the_results": {"notes": ["With the coupling, any gap is under 0.05 eV."]}, "run_times": {"this_property": ["HSE06 single point with band energies (2 atoms, 6×6×6 k-mesh, bands at 2 k-points): 9 s on 16 vCPUs (AMD EPYC).", "HSE06+SOC single point with band energies (2 atoms, 6×6×6 k-mesh, bands at 2 k-points): 63 s on 16 vCPUs (Intel Xeon 6975P-C).", "Together these used 19 vCPU-minutes."]}}